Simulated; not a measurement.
{"formula": "Y6AsP3Se2", "space_group": "C2/m", "property": "relaxed structure and formation energy", "method": {"name": "r²SCAN", "program": "dft", "known_error": "On compounds other than oxides and halides in our tests, it missed measured formation enthalpies by 0.06 eV per atom and volumes by 1.6% on average. Its competing phases and elements may have used any of our builds. Put on one zero, their energies agreed within 0.13 meV per atom in nine of ten, but about one magnetic run in fifty ended in another state."}, "notes": ["A learned potential took the relaxation's first steps, and DFT finished it. No distortion of lower symmetry was looked for, except any that an order of spins or orbitals brings, so the crystal may be unstable against one.", "The hull is built from a list of measured and predicted phases of these elements, in the same method. Most of those were relaxed by a learned potential and then loosely by DFT, which in a few left the potential's cell as it was.", "In our tests the cohesive energies of 22 transition metals missed by 0.4 eV per atom on average, and a compound carries its elements' errors in proportion.", "The states at the Fermi level are averaged over about 0.1 eV.", "A label such as Y1 counts that element's sites, in the structure's order.", "The formation energy is relative to hcp Y (ferromagnetic in r²SCAN, unlike the real metal; the moments lower that metal by about 40 meV per Y atom), black As (not its usual form), black P (measured enthalpies usually start from red P or else from white P, which lies higher) and trigonal Se.", "Our list of phases has no other structure of this formula, so none was compared."], "values": {"formation_energy_eV_per_atom": -1.996, "energy_above_hull_meV_per_atom": 0, "cohesive_energy_eV_per_atom": 5.56, "band_gap_eV": 0.0, "states_at_fermi_level_per_eV_per_atom": 0.28, "unenhanced_sommerfeld_coefficient_mJ_per_K2_per_mol_of_atoms": 0.65, "density_g_per_cm3": 5.05, "volume_Å3_per_atom": 23.52, "magnetic_order": "none", "dimensions_of_bonding": 3, "is_polar": false, "nearest_neighbours_Å": {"Y–P": 2.78, "Y–As": 2.88, "Y–Se": 2.93}, "neighbours": {"Y1": "3 P at 2.78 Å and 3 Se (1 at 2.93 and 2 at 2.94 Å) [YP₃Se₃ octahedron, angles 86 to 93°]", "Y2": "3 P (2 at 2.80 and 1 at 2.83 Å), 1 As at 2.88 Å and 2 Se at 2.95 Å [YP₃AsSe₂ octahedron]", "Y3": "3 P (1 at 2.82 and 2 at 2.85 Å), 2 As at 2.89 Å and 1 Se at 2.94 Å [YP₃As₂Se octahedron]", "As": "6 Y (2 at 2.88 and 4 at 2.89 Å)", "P1 and P2": "6 Y at 2.78 to 2.85 Å", "Se": "6 Y (1 at 2.93, 3 at 2.94 and 2 at 2.95 Å)"}, "shortest_distances_of_other_pairs_Å": {"Y–Y": 3.85}, "lowest_mixture_of_other_formulas": [{"formula": "Y3P2Se", "space_group": "P-3m1", "share_of_atoms": 0.6, "formation_energy_eV_per_atom": -2.01, "structure_is_from": "OQMD"}, {"formula": "Y6As5Se", "space_group": "C2/m", "share_of_atoms": 0.2, "formation_energy_eV_per_atom": -1.903, "structure_is_from": "Alexandria"}, {"formula": "Y2PSe", "space_group": "R-3m", "share_of_atoms": 0.2, "formation_energy_eV_per_atom": -2.048, "structure_is_by_analogy": true}], "energy_above_that_mixture_meV_per_atom": 0}, "structure": {"cell": {"a": 17.682, "b": 4.04, "c": 8.135, "beta": 103.71}, "sites": [["Y", "4i", 0.1617, 0, 0.595], ["Y", "4i", 0.1678, 0, 0.0717], ["Y", "4i", 0.4964, 0, 0.2517], ["As", "2a", 0, 0, 0], ["P", "2c", 0, 0, 0.5], ["P", "4i", 0.3322, 0, 0.1668], ["Se", "4i", 0.3321, 0, 0.6639]], "relaxed_in": "r²SCAN", "before_relaxation": {"source": "a calculated one from the Alexandria database", "space_group": "C2/m", "cell": {"a": 17.73, "b": 4.048, "c": 8.141, "beta": 103.75}, "sites": [["Y", "4i", 0.1614, 0, 0.595], ["Y", "4i", 0.168, 0, 0.0715], ["Y", "4i", 0.4963, 0, 0.2524], ["As", "2a", 0, 0, 0], ["P", "2c", 0, 0, 0.5], ["P", "4i", 0.3322, 0, 0.1666], ["Se", "4i", 0.3321, 0, 0.6638]]}}, "notes_on_the_results": {"notes": ["Through its 3 P and 3 Se, Y1 shares edges with 12 Y, and corners with 6 Y (Y–P/Se–Y 178 to 180°). Through its 1 As, 3 P and 2 Se, Y2 shares edges with 12 Y, and corners with 6 Y (Y–P/As/Se–Y 178 to 180°). Through its 2 As, 3 P and 1 Se, Y3 shares edges with 12 Y, and corners with 6 Y (Y–P/As/Se–Y 178 to 180°).", "No lower state came from starting with parallel spins."]}, "run_times": {"relaxation_and_ground_state": ["The learned potential PET-MAD, first guess at the structure, which DFT may not use (12 atoms): 9 s on 4 vCPUs (Intel Xeon).", "r²SCAN single point, 2 runs (12 atoms): 14 s (36 k-points, spin-polarised) and 14 s (135 k-points, light settings) on 4 vCPUs (AMD EPYC).", "r²SCAN single point, 3 runs (12 atoms): from 8 s (135 k-points, spin-polarised, light settings) to 11 s (288 k-points) on 16 vCPUs (AMD EPYC), summing to 28 s.", "r²SCAN relaxation (12 atoms, 135 k-points, 5 steps): 12 s on 16 vCPUs (AMD EPYC).", "r²SCAN single point with band energies (12 atoms, 160 k-points, bands at 225 k-points): 15 s on 16 vCPUs (AMD EPYC).", "Together these used 17 vCPU-minutes."]}}